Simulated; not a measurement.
{"formula": "RbPTeO5", "space_group": "P-1", "property": "spin–orbit splittings at the band edges", "method": {"name": "r²SCAN with spin–orbit coupling", "program": "dft", "known_error": "In our tests on 11 semiconductors with no atom heavier than tellurium, r²SCAN's split-off energies were typically 5% under the measured ones (in Carrier and Wei, arXiv:cond-mat/0403409), while its gaps are usually too narrow, and its spin splittings have had only one test against measurement (Sakano et al., arXiv:1205.3005)."}, "notes": ["The bands, and so the gap, were made self-consistent with spin–orbit coupling, with no atom moved.", "The crystal has an inversion, which with time reversal keeps every level twofold, so no band's spins are split.", "Coordinates of k are in the reciprocal axes of the conventional cell.", "The remaining notes are on the crystal's structure and ground state.", "The gap in r²SCAN is typically 20 to 30% too narrow, by our tests."], "structure": {"cell": {"a": 6.575, "b": 6.845, "c": 7.476, "alpha": 115.11, "beta": 101.68, "gamma": 106.92}, "sites": [["Rb", "2i", 0.146, 0.3024, 0.3415], ["P", "2i", 0.1474, 0.3365, 0.8289], ["Te", "2i", 0.4327, 0.8421, 0.2474], ["O", "2i", 0.0933, 0.8182, 0.1938], ["O", "2i", 0.1527, 0.5082, 0.7549], ["O", "2i", 0.2348, 0.15, 0.7089], ["O", "2i", 0.3013, 0.4742, 0.0744], ["O", "2i", 0.4409, 0.7989, 0.4816]], "relaxed_in": "r²SCAN", "starting_structure": "a guess, made by putting other elements into another crystal's structure, and relaxing or resizing it with learned potentials"}, "values": {"r²SCAN_gap_without_the_coupling_eV": 4.48, "r²SCAN_gap_with_the_coupling_eV": 4.43, "valence_top_at": "near k = (0.46, −0.33, 0.25)", "conduction_bottom_at": "near k = (−0.33, 0.37, 0.37)", "valence_spin_splitting_meV": 0, "valence_spin_splitting_coefficient_α_eV_Å": 0, "conduction_spin_splitting_meV": 0, "conduction_spin_splitting_coefficient_α_eV_Å": 0}, "ground_state": {"method": "r²SCAN", "program": "dft", "energy_above_hull_meV_per_atom": 0, "magnetic_order": "none"}, "notes_on_the_results": {"notes": ["Without the coupling, neither edge is a threefold level that lies clear of the other bands, so no split-off energy is given."]}, "run_times": {"this_property": ["r²SCAN+SOC single point with band energies (16 atoms, 36 k-points, with a search for the band edges over many further k-points): 10 s on 16 vCPUs (AMD EPYC)."]}}